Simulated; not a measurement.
{"formula": "HfNiIrGa", "space_group": "I-4m2", "property": "optical response and colour of a metal", "method": {"name": "r²SCAN", "program": "dft", "known_error": "In our tests on 21 metals, its reflectance near 633 nm missed the measured one by 4 percentage points in the median, but by 19 to 28 in copper, TiN and AuAl₂, and in an earlier test by 38 in VN."}, "notes": ["The spectrum is that of independent particles, without local fields or spin–orbit coupling. The free electrons' damping isn't calculated, but taken as 0.1 eV. The transitions between bands are smeared by 0.1 eV, and their lifetimes, which would smooth peaks and dips, are left out.", "A reflectance is a flat surface's at normal incidence, and the colour is that of its mirror reflection in daylight. They and ε are means over polarisations. The film is free-standing and has that mean ε, and the sunlight is AM1.5G. The sphere is far smaller than the wavelength, and a value for a range is a mean over photon energy.", "The lowest plasmon is taken as the first energy at which ε₁ rises through zero with an ε₂ under 2, or under 5 if that zero is sharp. The strongest peak of energy loss can lie far higher. Over 8 eV ε₁ often grazes zero, so the plasmon can be many eV wide, and another zero could have counted. Its energy hasn't been tested against measurement."], "structure": {"cell": {"a": 4.023, "c": 7.292}, "sites": [["Hf", "2a", 0, 0, 0], ["Ni", "2c", 0, 0.5, 0.25], ["Ir", "2d", 0, 0.5, 0.75], ["Ga", "2b", 0, 0, 0.5]], "relaxed_in": "r²SCAN", "starting_structure": "a calculated one from the Alexandria database"}, "values": {"unscreened_plasma_energy_of_free_electrons_eV": 2.25, "least_unscreened_plasma_energy_over_polarisations_eV": 1.88, "polarisation_of_plasmon_and_onset": "along c", "lowest_plasmon_eV": 17.5, "interband_onset_eV": null, "reflectance_percent": {"450 nm": 49, "550 nm": 60, "633 nm": 57, "650 nm": 56}, "permittivity_at_633_nm": {"ε1": 7.0, "ε2": 32}, "interband_ε2": {"0.5 eV": 46, "0.75 eV": 36, "1 eV": 26, "1.25 eV": 24, "1.5 eV": 29, "2 eV": 30, "3 eV": 16, "5 eV": 14}, "colour_CIELAB": {"L*": 81, "a*": -4, "b*": 8, "C*": 8}, "sunlight_absorbed_by_an_opaque_piece_percent": 45, "daylight_through_a_10_nm_film_percent": 16, "width_of_hyperbolic_range_eV": 0.0, "absorption_of_a_small_sphere_in_water_um2_per_um3": {"400 to 700 nm": 12, "700 to 1350 nm": 3.3}, "mean_interband_ε2_from_800_to_2500_nm": 31}, "ground_state": {"method": "r²SCAN", "program": "dft", "energy_above_hull_meV_per_atom": 55, "magnetic_order": "none"}, "notes_on_the_results": {"notes": ["The free electrons' plasma energy is 2.25 eV (1.9 across c and 2.9 along c). The plasmon is given for light polarised along c, where the crystal conducts best. That polarisation's ε₁ first rises through zero at 0.32 eV, but with an ε₂ of 76 that is too damped to count as a plasmon. The lowest zero that is sharp, or has little loss, is the plasmon at 17.50 eV.", "Up to 8 eV, the mean ε₂ of the transitions between bands has a local peak of 32 at 1.8 eV. For light polarised along c, the ε₂ of the transitions between bands is already over 1 at 0.3 eV, the lowest energy that is looked at, so no onset is given. A clear window, in which it stays under 1 just above the plasmon, is looked for only where the plasmon lies under 5 eV.", "At 633 nm, by axis, ε is 13 + 23i across c and −4.7 + 49i along c. Depending on the polarisation, it reflects 51% across c and 68% along c, a contrast of 17 points.", "The absorption of a small sphere of it in water has no strong, clear peak between 0.5 and 5 eV, but rises to 33 μm² per μm³ by 5 eV. The sphere's plasmon needs ε₁ near −3.5 and a small ε₂.", "From 2.47 eV to 3.35 eV, ε₁ is negative for one polarisation and positive for another, and that is the widest of several such stretches. But to count as hyperbolic it has to be larger in size than ε₂ in both, and no such range is 0.05 eV wide. Within that stretch it comes nearest at 2.89 eV, where ε is 3.8 + 16i across c and −4.0 + 17i along c."]}, "run_times": {"this_property": ["r²SCAN single point with independent-particle optics (4 atoms, 972 k-points, 486-point k-mesh for the optics, 72 bands, k·p interpolation between the k-points): 44 s on 4 vCPUs (AMD EPYC)."]}}